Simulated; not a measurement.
{"formula": "BPO4", "space_group": "I-4", "property": "relaxed structure and ground state", "method": {"name": "PBE0", "program": "dft", "in_general": "The crystal is relaxed with density functional theory in a plane-wave PAW code, using PBE0, a hybrid functional with a quarter of exact exchange, with spin. DFT starts from a learned potential's guess (PET-MAD or PET-OMat) where that lies near the starting structure, and from the starting structure too where the guess goes far. A few collinear magnetic orders are tried wherever a moment survives, and the relaxation keeps the starting symmetry unless such an order lowers it. All this is at 0 K, for perfectly ordered crystals, without zero-point energy, spin–orbit coupling, a Hubbard U or long-range dispersion forces. Here r²SCAN relaxes each crystal first and searches its magnetic orders. PBE0 then relaxes it again on a coarser k-mesh, and its energy is corrected to the usual mesh by the change that r²SCAN shows between the two. In HSE06, where we tested it, that leaves an error of about 2 meV per atom in an insulator, and up to 20 in a metal. Where both functionals give a crystal no moments and a gap of over 0.15 eV, and r²SCAN shows that the coarser mesh displaces its structure, that is corrected in the same way."}, "values": {"volume_Å3_per_atom": 10.7, "density_g_per_cm3": 2.74, "formation_energy_eV_per_atom": -2.422, "band_gap_eV": 10.25, "least_direct_gap_eV": 10.41, "magnetic_order": "none"}, "structure": {"cell": {"a": 4.392, "c": 6.658}, "sites": [["B", "2a", 0, 0, 0], ["P", "2c", 0, 0.5, 0.25], ["O", "8g", 0.1312, 0.2417, 0.1231]], "relaxed_in": "PBE0", "starting_structure": "a measured one from the Crystallography Open Database", "before_relaxation": {"space_group": "I-4", "cell": {"a": 4.332, "c": 6.64}, "sites": [["B", "2a", 0, 0, 0], ["P", "2c", 0, 0.5, 0.25], ["O", "8g", 0.138, 0.24, 0.119]]}}, "measured": ["Measured at an unlisted temperature: a = 4.332 Å and c = 6.640 Å (Zeitschrift für Physikalische Chemie, Abteilung B: Chemie der Elementarprozesse, Aufbau der Materie 24, 215, 1934; COD 1010299). Cells that old were often given in kX units, and so may be 0.2% too short. The relaxed volume is 3.1% larger. In the measured cell, the relaxed fractional coordinates put every atom within 0.05 Å of its measured place."], "notes_on_the_results": {"notes": ["Relaxed BPO₄: space group I-4, 6 atoms in the primitive cell, 10.70 Å³ per atom, 2.74 g/cm³", "Neighbours: B has 4 O at 1.46 Å. P has 4 O at 1.53 Å. O has 1 B at 1.46 Å and 1 P at 1.53 Å (B–O–P 135°).", "Formation energy: −2.422 eV per atom, from α-rhombohedral B (space group R-3m), black P (space group Cmce; measured enthalpies usually start from red P or else from white P, which lies higher) and O₂ molecules.", "Magnetism: no moments.", "r²SCAN had relaxed the crystal to 10.51 Å³ per atom.", "Band gap (PBE0): 10.25 eV, indirect, from the zone-boundary point k = (0, 0, 1) to Γ. The least direct gap is 10.41 eV, at Γ. On this structure r²SCAN's gap is 8.23 eV, and its least direct gap is 8.36 eV. Here k is in the reciprocal axes of the conventional cell."]}, "run_times": {"this_calculation": ["r²SCAN single point, 4 runs (6 atoms): from 1 s (4×4×4 k-mesh) to 12 s (144 k-points, spin-polarised) on 4 vCPUs, summing to 22 s.", "r²SCAN relaxation (6 atoms, 144 k-points, 6 steps): 7 s on 4 vCPUs (AMD EPYC).", "PBE0 relaxation (6 atoms, 4×4×4 k-mesh, 6 steps): 29 s on 16 vCPUs (AMD EPYC).", "r²SCAN single point with band energies, 2 runs (6 atoms, 128 k-points): 2 s (bands at 16 k-points) and 5 s (bands at 126 k-points) on 4 vCPUs (AMD EPYC).", "PBE0 single point with band energies (6 atoms, 75 k-points, bands at 4 k-points): 9 s on 16 vCPUs (AMD EPYC).", "Together these used 13 vCPU-minutes."]}}